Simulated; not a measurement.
{"material": "amorphous SiO₂/largely crystalline HfO₂ with an oxide layer of 50% Ge and 50% Ti", "family": "dipole layers between amorphous silica and largely crystalline hafnia", "design": {"dopant": "Ge", "codopant": "Ti", "share": 50}, "added_cations_1e14_per_cm2": {"Ge": 3.63, "Ti": 3.63}, "method": "Learned potentials made this structure. NEP89 quenched the two films, and PET-MAD relaxed them, and then, with every mass set to 25 u, melted the middle of the stack at 5000 K, held it at 3200 K for 4.5 ps, cooled it to 1400 K in 9 ps and then to 100 K, and relaxed it. r²SCAN at 500 eV (PAW, Γ point, dipole correction) then relaxed it for up to 12 steps, towards 0.12 eV/Å. Atoms tagged 0 stayed where the potentials put them, and those tagged 2 moved as one body. The undoped stacks' and crystalline oxides' values were calculated beforehand in the DFT code, with the same PAW files. A threshold shift is the vacuum step of a blank, which is the same stack with a layer of HfO₂, less this stack's.", "check_against_measurements": "This method missed its check: for six elements, differences between mean shifts were 0.32 V off, where 0.25 was allowed and predicting no change gives 0.44. That supports a large change's direction, and not its size. The other quantities are unchecked. No measured shift was compared for Ge. Measured with Ti alone, in other stacks: about +0.25 V for 1 nm of its oxide (Maeng et al., Applied Physics Letters 96, 082905, 2010).", "limits": "There is no silicon channel, gate metal or fixed charge, and the layer was put at the interface by hand. The potentials have no explicit long-range electrostatics. PET-MAD's energies favour large dipoles more than r²SCAN's do, so it probably exaggerates differences between layers. The slab's free faces can set its gap. The melt's height is fixed by an assumed volume for each oxide, which the added thickness mostly repeats.", "note": "This is one small glass. Its step scatters from glass to glass by 0.6 to 1.2 V, depending on the layer, so only the mean of many is a prediction. A state's shares are as the DFT code divides it among the atoms, and another division would give other shares.", "zero_of_the_shifts": "The blank only adds HfO₂ to HfO₂, which should shift nothing, yet its vacuum step lies 0.26 ± 0.05 V from that of the stack with no layer, for an unknown cause. So the zero of these shifts is unsure by about that much, and those from the blank were mostly more negative than the measured ones. This layer's mean shift is negative from the blank and positive from the stack with no layer, so the calculation doesn't show which way it moves a threshold.", "threshold_shift_of_all_cells_V": {"mean": -0.12, "standard_error": 0.07, "cells": 124, "mean_from_the_stack_with_no_layer": 0.134}, "r2SCAN": {"vacuum_step_hafnia_less_silica_eV": -1.907, "slab_gap_eV": 2.45, "highest_filled_state_shares": {"O": 0.95, "Si": 0.04, "Hf": 0.0, "Ge": 0.01, "Ti": 0.0}, "lowest_empty_state_shares": {"O": 0.21, "Si": 0.0, "Hf": 0.04, "Ge": 0.01, "Ti": 0.74}, "threshold_shift_V": 0.957, "largest_force_left_eV_per_angstrom": 0.116, "dopants": {"Ge": {"effective_coordination_number": 3.96, "oxygen_bond_angstrom": 1.752, "share_of_its_oxygens_on_Si": 0.53, "share_of_its_oxygens_on_Hf": 0.2}, "Ti": {"effective_coordination_number": 4.06, "oxygen_bond_angstrom": 1.852, "share_of_its_oxygens_on_Si": 0.24, "share_of_its_oxygens_on_Hf": 0.59}}, "Si_O_Si_bridges": 42, "oxygens_on_one_Si": 13, "O_O_bonds": 0}, "structure_from_the_learned_potentials": {"cell_angstrom": [10.5, 10.5, 29.0], "elements": "O O O O Si O O Si O O O Si O O Si O O Si O O O O O O O O O O Si O Si O Si O O Si O Si O O O O Si O Si O O Si O O Si Si Si O O Si O O O O O Si Si O Si Si O Si Si Si O O O O O O O O O O Hf Hf Hf Hf Hf O Hf O O Hf Hf O O O O O O O O Hf O O O Hf Hf O Hf O O Hf Hf O Hf O O Hf O O O O O O Hf O O Hf Hf Hf O O Hf Hf Hf O Hf O O O O O O O O O Ge O O O Ge O O O O O Ti O O O O Ge Ti Ge O O Ti O Ti O", "tags": "010000101011000010001100101101100111011101101010101010001111111000110110212121212221211122121222221122121221111222212111122112112111222211111221111111111111111111111111", "positions_angstrom": [[1.927, 1.31, 7.665], [9.944, 2.076, 13.636], [3.949, 4.829, 5.894], [0.362, 1.265, 5.544], [1.901, 1.433, 6.032], [4.692, 8.739, 5.41], [3.923, 3.598, 14.759], [2.369, 4.428, 6.024], [2.984, 10.165, 13.525], [0.579, 6.617, 7.467], [1.656, 6.744, 11.031], [2.836, 4.784, 14.636], [9.398, 4.539, 7.245], [5.057, 4.369, 8.094], [8.849, 8.543, 6.089], [2.846, 0.21, 5.517], [7.58, 1.16, 13.746], [0.757, 1.27, 8.781], [10.086, 7.746, 5.368], [2.122, 8.178, 5.888], [9.492, 10.121, 12.33], [0.564, 3.942, 12.122], [7.41, 8.107, 5.456], [7.438, 3.297, 8.47], [5.531, 2.664, 10.144], [5.612, 6.641, 6.703], [4.994, 8.043, 9.674], [2.844, 4.14, 10.826], [5.364, 5.053, 6.663], [2.213, 2.041, 12.389], [5.309, 1.098, 10.419], [6.166, 9.104, 7.528], [8.04, 3.655, 6.993], [3.862, 0.699, 11.075], [0.032, 5.224, 9.588], [8.584, 8.228, 9.236], [9.86, 1.13, 7.977], [0.11, 6.504, 10.621], [6.406, 0.538, 11.505], [1.087, 2.502, 9.831], [2.357, 2.89, 5.47], [8.421, 9.757, 9.813], [5.966, 6.866, 10.468], [6.804, 4.389, 6.182], [3.388, 0.942, 12.593], [1.598, 4.3, 7.479], [5.2, 7.094, 14.127], [5.981, 8.136, 6.22], [6.672, 7.475, 11.895], [1.528, 5.65, 5.269], [6.196, 0.474, 13.092], [9.491, 1.085, 6.389], [6.116, 3.916, 9.261], [8.904, 10.156, 5.938], [3.611, 9.394, 7.716], [0.962, 7.053, 5.95], [4.475, 8.425, 16.428], [10.012, 7.803, 9.907], [7.356, 7.297, 9.567], [0.448, 0.117, 9.945], [6.316, 5.224, 10.166], [8.993, 1.134, 12.769], [6.431, 7.843, 13.405], [8.875, 8.168, 7.663], [4.966, 9.235, 8.606], [0.256, 5.11, 7.983], [4.554, 6.408, 11.379], [1.667, 3.104, 11.219], [3.306, 9.262, 6.116], [9.493, 0.066, 10.687], [5.337, 0.228, 9.11], [8.444, 2.309, 6.169], [2.535, 6.569, 23.669], [5.84, 2.701, 19.329], [2.531, 1.32, 23.672], [3.791, 2.637, 17.619], [6.033, 9.009, 23.728], [0.83, 2.912, 17.901], [4.28, 1.359, 21.718], [5.118, 0.568, 15.872], [9.534, 5.198, 22.198], [4.283, 2.612, 23.302], [0.784, 7.861, 23.299], [7.725, 1.832, 16.295], [7.782, 7.862, 23.299], [8.943, 1.584, 11.183], [0.869, 6.691, 19.628], [9.447, 0.363, 20.049], [7.782, 1.362, 21.717], [0.783, 2.611, 23.3], [2.526, 4.131, 18.436], [2.534, 9.01, 23.731], [2.337, 0.129, 20.073], [0.785, 4.083, 21.911], [0.779, 1.361, 21.716], [2.533, 3.761, 23.729], [9.532, 6.566, 23.67], [7.78, 6.612, 21.715], [4.288, 5.169, 18.144], [0.635, 1.595, 19.675], [6.031, 6.568, 23.67], [9.533, 3.757, 23.723], [2.785, 7.688, 19.18], [2.535, 10.448, 22.203], [3.42, 9.986, 15.449], [6.033, 1.319, 23.672], [6.033, 5.198, 22.199], [0.182, 7.974, 14.04], [7.944, 3.01, 18.01], [7.784, 1.525, 19.6], [6.285, 4.442, 18.164], [7.783, 9.335, 21.912], [6.033, 10.448, 22.202], [9.534, 9.006, 23.723], [6.034, 3.76, 23.726], [9.679, 4.283, 18.394], [4.281, 6.609, 21.713], [9.434, 5.202, 14.335], [3.206, 5.928, 15.757], [2.541, 2.683, 19.841], [6.078, 5.331, 19.956], [4.283, 4.083, 21.912], [4.283, 7.86, 23.3], [2.414, 1.237, 15.778], [10.133, 10.465, 15.596], [7.783, 2.612, 23.3], [4.222, 1.479, 19.534], [5.828, 9.553, 17.988], [4.283, 9.333, 21.913], [2.549, 5.364, 20.095], [2.015, 9.372, 18.49], [4.441, 6.58, 19.66], [9.535, 10.448, 22.2], [0.787, 9.334, 21.913], [2.533, 5.198, 22.199], [7.782, 4.084, 21.911], [6.019, 0.204, 19.906], [5.588, 8.048, 19.142], [9.536, 2.848, 19.833], [9.758, 5.46, 19.994], [7.435, 0.511, 17.732], [9.533, 1.316, 23.672], [0.782, 6.609, 21.715], [0.352, 8.424, 18.952], [4.733, 6.795, 15.789], [6.107, 5.948, 16.45], [7.162, 8.42, 16.903], [6.141, 3.041, 16.252], [9.462, 6.799, 13.571], [8.15, 5.509, 17.689], [9.578, 2.507, 16.097], [9.663, 7.556, 16.415], [6.149, 9.45, 13.642], [1.793, 8.968, 16.313], [0.021, 3.801, 13.827], [7.846, 7.373, 14.248], [2.699, 5.525, 13.243], [4.836, 1.364, 13.372], [3.948, 10.403, 18.125], [3.016, 5.75, 11.526], [0.621, 1.436, 16.41], [0.131, 8.776, 15.626], [9.621, 6.34, 11.924], [1.414, 4.035, 14.989], [4.413, 2.322, 15.956], [0.737, 0.464, 17.941], [7.92, 6.956, 16.441], [0.932, 5.41, 18.023]]}, "structure_after_r2SCAN": {"cell_angstrom": [10.5, 10.5, 29.0], "elements": "O O O O Si O O Si O O O Si O O Si O O Si O O O O O O O O O O Si O Si O Si O O Si O Si O O O O Si O Si O O Si O O Si Si Si O O Si O O O O O Si Si O Si Si O Si Si Si O O O O O O O O O O Hf Hf Hf Hf Hf O Hf O O Hf Hf O O O O O O O O Hf O O O Hf Hf O Hf O O Hf Hf O Hf O O Hf O O O O O O Hf O O Hf Hf Hf O O Hf Hf Hf O Hf O O O O O O O O O Ge O O O Ge O O O O O Ti O O O O Ge Ti Ge O O Ti O Ti O", "tags": "010000101011000010001100101101100111011101101010101010001111111000110110212121212221211122121222221122121221111222212111122112112111222211111221111111111111111111111111", "positions_angstrom": [[1.927, 1.31, 7.665], [10.024, 1.961, 13.654], [3.949, 4.829, 5.894], [0.362, 1.265, 5.544], [1.901, 1.433, 6.032], [4.692, 8.739, 5.41], [3.783, 3.555, 14.679], [2.369, 4.428, 6.024], [3.0, 10.14, 13.446], [0.579, 6.617, 7.467], [1.619, 6.741, 11.006], [2.733, 4.773, 14.57], [9.398, 4.539, 7.245], [5.057, 4.369, 8.094], [8.849, 8.543, 6.089], [2.846, 0.21, 5.517], [7.583, 1.112, 13.738], [0.757, 1.27, 8.781], [10.086, 7.746, 5.368], [2.122, 8.178, 5.888], [9.494, 10.042, 12.318], [0.545, 3.912, 12.075], [7.41, 8.107, 5.456], [7.438, 3.297, 8.47], [5.539, 2.67, 10.14], [5.612, 6.641, 6.703], [4.984, 8.046, 9.668], [2.832, 4.138, 10.787], [5.364, 5.053, 6.663], [2.232, 2.042, 12.359], [5.327, 1.103, 10.386], [6.166, 9.104, 7.528], [8.04, 3.655, 6.993], [3.877, 0.703, 11.033], [0.017, 5.212, 9.577], [8.565, 8.234, 9.226], [9.86, 1.13, 7.977], [0.077, 6.492, 10.597], [6.414, 0.528, 11.475], [1.074, 2.496, 9.821], [2.357, 2.89, 5.47], [8.411, 9.761, 9.806], [5.952, 6.86, 10.44], [6.804, 4.389, 6.182], [3.399, 0.934, 12.545], [1.598, 4.3, 7.479], [5.119, 7.095, 14.056], [5.981, 8.136, 6.22], [6.643, 7.47, 11.861], [1.528, 5.65, 5.269], [6.193, 0.452, 13.053], [9.491, 1.085, 6.389], [6.12, 3.918, 9.254], [8.904, 10.156, 5.938], [3.611, 9.394, 7.716], [0.962, 7.053, 5.95], [4.402, 8.361, 16.361], [9.987, 7.81, 9.916], [7.34, 7.298, 9.543], [0.456, 0.108, 9.941], [6.323, 5.219, 10.164], [9.027, 1.051, 12.793], [6.379, 7.822, 13.367], [8.875, 8.168, 7.663], [4.966, 9.235, 8.606], [0.256, 5.11, 7.983], [4.524, 6.392, 11.329], [1.674, 3.092, 11.193], [3.306, 9.262, 6.116], [9.504, 0.039, 10.686], [5.351, 0.232, 9.083], [8.444, 2.309, 6.169], [2.358, 6.391, 23.553], [5.658, 2.539, 19.214], [2.354, 1.142, 23.556], [3.631, 2.491, 17.502], [5.855, 8.831, 23.612], [0.679, 2.735, 17.802], [4.103, 1.181, 21.602], [5.014, 0.512, 15.795], [9.356, 5.02, 22.082], [4.106, 2.434, 23.186], [0.607, 7.683, 23.183], [7.519, 1.704, 16.234], [7.604, 7.684, 23.183], [8.974, 1.548, 11.224], [0.695, 6.522, 19.506], [9.279, 0.183, 19.93], [7.605, 1.184, 21.601], [0.606, 2.433, 23.184], [2.357, 3.961, 18.328], [2.356, 8.831, 23.615], [2.167, -0.058, 19.958], [0.607, 3.905, 21.795], [0.602, 1.182, 21.6], [2.356, 3.582, 23.613], [9.354, 6.388, 23.554], [7.603, 6.433, 21.599], [4.125, 5.007, 18.033], [0.481, 1.404, 19.551], [5.854, 6.39, 23.554], [9.356, 3.579, 23.607], [2.611, 7.501, 19.062], [2.358, 10.27, 22.087], [3.32, 9.917, 15.38], [5.855, 1.141, 23.556], [5.856, 5.02, 22.083], [0.106, 7.802, 13.957], [7.757, 2.872, 17.938], [7.634, 1.359, 19.5], [6.132, 4.312, 18.062], [7.605, 9.156, 21.796], [5.856, 10.27, 22.086], [9.356, 8.828, 23.607], [5.856, 3.582, 23.61], [9.527, 4.099, 18.284], [4.104, 6.431, 21.597], [9.275, 5.076, 14.245], [3.112, 5.911, 15.683], [2.382, 2.506, 19.732], [5.907, 5.172, 19.855], [4.105, 3.904, 21.796], [4.105, 7.682, 23.184], [2.262, 1.118, 15.682], [10.047, 10.27, 15.469], [7.606, 2.434, 23.184], [4.064, 1.32, 19.422], [5.689, 9.388, 17.917], [4.106, 9.154, 21.797], [2.371, 5.182, 19.982], [1.874, 9.19, 18.376], [4.262, 6.4, 19.553], [9.357, 10.269, 22.084], [0.61, 9.156, 21.797], [2.356, 5.019, 22.083], [7.605, 3.906, 21.795], [5.854, 0.033, 19.809], [5.402, 7.876, 19.043], [9.385, 2.66, 19.72], [9.588, 5.282, 19.875], [7.283, 0.365, 17.643], [9.356, 1.137, 23.556], [0.605, 6.43, 21.599], [0.202, 8.27, 18.849], [4.651, 6.74, 15.704], [5.988, 5.854, 16.376], [7.076, 8.284, 16.869], [5.983, 2.981, 16.174], [9.339, 6.678, 13.5], [8.014, 5.341, 17.582], [9.38, 2.3, 16.069], [9.58, 7.381, 16.338], [6.152, 9.433, 13.613], [1.714, 8.799, 16.206], [-0.046, 3.746, 13.748], [7.764, 7.3, 14.205], [2.65, 5.514, 13.178], [4.844, 1.363, 13.331], [3.798, 10.263, 18.007], [2.985, 5.751, 11.472], [0.446, 1.248, 16.283], [0.054, 8.591, 15.537], [9.554, 6.246, 11.857], [1.296, 4.069, 14.935], [4.286, 2.258, 15.853], [0.592, 0.279, 17.817], [7.823, 6.821, 16.389], [0.768, 5.245, 17.907]]}, "run_times": ["melt and quench of 2 cells with the learned potential PET-MAD, 64 runs (168 atoms): 2,103 to 5,665 s each on 4 vCPUs (AMD EPYC, Intel Xeon).", "r²SCAN relaxation, 126 runs (168 atoms): 106 to 608 s each on 16 vCPUs (AMD EPYC, Intel Xeon).", "HSE06 single point, 4 runs (168 atoms): 455 to 755 s each on 16 vCPUs (AMD EPYC)."]}